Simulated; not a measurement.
{"series": "Competing phases: rutile TiO₂ with n times 1 S for O, in the lowest arrangement found, stress-free", "what_changes": "the share", "about": "These values are gathered from the members' own records, and the series may have further members that aren't given here. A pair of members is compared in the methods that have both. The methods disagree on it if two put it in opposite orders, each by more than any stated margin, and it's otherwise too close to tell if one is within that margin. Signs are counted likewise. A percentage is null where the mean size is within the margin. Agreement between methods doesn't show that they're right.", "quantities": [{"quantity": "the anatase phase's energy over the rutile one's, in meV per formula unit", "methods_and_checks": [{"for": ["n = 0"], "about": "DFT in VASP at 0 K, in small ordered cells, from structures that the learned potential PET-MAD proposed. Each functional has its own relaxations, but for HSE06, which is on the r²SCAN+rVV10 structures. Of the checks against measurements that bear on such cells, r²SCAN+rVV10 passed none and missed 1, as the members' records say. Every method here puts undoped anatase, brookite and α-PbO₂-type TiO₂ below rutile, though all three are measured to lie above it."}, {"for": ["n = 1 in 16 formula units, Ti₁₆O₃₁S", "n = 1 in 8 formula units, Ti₈O₁₅S"], "about": "DFT in VASP at 0 K, in small ordered cells, from structures that the learned potential PET-MAD proposed. Each functional has its own relaxations, but for HSE06, which is on the r²SCAN+rVV10 structures. Of the checks against measurements that bear on such cells, r²SCAN+rVV10 passed none and missed 1, as the members' records say. A doped cell is one arrangement in one shape of cell, either of which can decide the sign of a change. Every method here puts undoped anatase, brookite and α-PbO₂-type TiO₂ below rutile, though all three are measured to lie above it."}], "members": [{"member": "n = 0", "r²SCAN+rVV10": -4.3, "PBEsol": -62.8, "LDA": -34.6, "HSE06": -91.3}, {"member": "n = 1 in 16 formula units, Ti₁₆O₃₁S", "r²SCAN+rVV10": 2.5, "PBEsol": -49.4, "LDA": -26.8, "HSE06": -78.9}, {"member": "n = 1 in 8 formula units, Ti₈O₁₅S", "r²SCAN+rVV10": -2.3, "PBEsol": -46.9, "LDA": -33.5, "HSE06": -67.7}], "agreement": {"margin": 1.5, "all methods": {"on_each_member's_sign": {"agree": 2, "disagree": 1}, "on_each_pair's_order": {"agree": 1, "disagree": 1, "too_close_to_tell": 1}}, "PBEsol against r²SCAN+rVV10": {"on_each_member's_sign": {"agree": 2, "disagree": 1}, "on_each_pair's_order": {"agree": 2, "disagree": 1}, "mean_difference": -51.7, "mean_absolute_difference_as_percent_of_the_mean_size": 1703.3, "mean_absolute_difference_in_changes_between_members_as_percent_of_their_mean_size": 204.4}, "LDA against r²SCAN+rVV10": {"on_each_member's_sign": {"agree": 2, "disagree": 1}, "on_each_pair's_order": {"agree": 2, "disagree": 0, "too_close_to_tell": 1}, "mean_difference": -30.3, "mean_absolute_difference_as_percent_of_the_mean_size": 997.8, "mean_absolute_difference_in_changes_between_members_as_percent_of_their_mean_size": 27.9}, "HSE06 against r²SCAN+rVV10": {"on_each_member's_sign": {"agree": 2, "disagree": 1}, "on_each_pair's_order": {"agree": 2, "disagree": 1}, "mean_difference": -77.9, "mean_absolute_difference_as_percent_of_the_mean_size": 2569.2, "mean_absolute_difference_in_changes_between_members_as_percent_of_their_mean_size": 317.6}}}, {"quantity": "the α-PbO₂-type phase's energy over the rutile one's, in meV per formula unit", "methods_and_checks": [{"for": ["n = 0"], "about": "DFT in VASP at 0 K, in small ordered cells, from structures that the learned potential PET-MAD proposed. Each functional has its own relaxations, but for HSE06, which is on the r²SCAN+rVV10 structures. Of the checks against measurements that bear on such cells, r²SCAN+rVV10 passed none and missed 1, as the members' records say. Every method here puts undoped anatase, brookite and α-PbO₂-type TiO₂ below rutile, though all three are measured to lie above it."}, {"for": ["n = 1 in 16 formula units, Ti₁₆O₃₁S", "n = 1 in 8 formula units, Ti₈O₁₅S"], "about": "DFT in VASP at 0 K, in small ordered cells, from structures that the learned potential PET-MAD proposed. Each functional has its own relaxations, but for HSE06, which is on the r²SCAN+rVV10 structures. Of the checks against measurements that bear on such cells, r²SCAN+rVV10 passed none and missed 1, as the members' records say. A doped cell is one arrangement in one shape of cell, either of which can decide the sign of a change. Every method here puts undoped anatase, brookite and α-PbO₂-type TiO₂ below rutile, though all three are measured to lie above it."}], "members": [{"member": "n = 0", "r²SCAN+rVV10": -26.6, "PBEsol": -22.4, "LDA": -28.5, "HSE06": -6.2}, {"member": "n = 1 in 16 formula units, Ti₁₆O₃₁S", "r²SCAN+rVV10": -14.0, "PBEsol": -9.7, "LDA": -18.6, "HSE06": 8.4}, {"member": "n = 1 in 8 formula units, Ti₈O₁₅S", "note": "The functionals end in different forms of the α-PbO₂-type cell, whose framework's bonds number 48 in r²SCAN+rVV10, 45 in PBEsol and 49 in the LDA.", "r²SCAN+rVV10": -24.3, "PBEsol": -20.5, "LDA": -32.3, "HSE06": -1.7}], "agreement": {"margin": 1.5, "all methods": {"on_each_member's_sign": {"agree": 2, "disagree": 1}, "on_each_pair's_order": {"agree": 2, "disagree": 1}}, "PBEsol against r²SCAN+rVV10": {"on_each_member's_sign": {"agree": 3, "disagree": 0}, "on_each_pair's_order": {"agree": 3, "disagree": 0}, "mean_difference": 4.1, "mean_absolute_difference_as_percent_of_the_mean_size": 19.0, "mean_absolute_difference_in_changes_between_members_as_percent_of_their_mean_size": 4.0}, "LDA against r²SCAN+rVV10": {"on_each_member's_sign": {"agree": 3, "disagree": 0}, "on_each_pair's_order": {"agree": 2, "disagree": 1}, "mean_difference": -4.83, "mean_absolute_difference_as_percent_of_the_mean_size": 22.3, "mean_absolute_difference_in_changes_between_members_as_percent_of_their_mean_size": 48.4}, "HSE06 against r²SCAN+rVV10": {"on_each_member's_sign": {"agree": 2, "disagree": 1}, "on_each_pair's_order": {"agree": 3, "disagree": 0}, "mean_difference": 21.8, "mean_absolute_difference_as_percent_of_the_mean_size": 100.8, "mean_absolute_difference_in_changes_between_members_as_percent_of_their_mean_size": 17.5}}}]}